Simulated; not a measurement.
{"fragment": "CH3CH2CH", "formula": "C3H6", "face": "Mo₃Si(110)", "about": "Part of a network of reactions for the thermal atomic layer deposition of Mo3Si on itself. The slab was cut from the crystal at rev-vdW-DF2's lattice (a = 4.891 Å), and is 6.7 Å thick, with its lowest 44% of atoms held and Si outermost. In rev-vdW-DF2 it had the lowest surface energy of 15 endings of 5 low-index faces that aren't polar, each in its smallest cell, at chemical potentials midway between those of the film's equilibria with its two neighbouring solids. In rev-vdW-DF2's tests of this slab with Cl, CO and an adatom, a finer k-mesh than the energies' moved an energy of adsorption by up to 0.008 eV (0.5%), a wider cell (where the site was the same) by 0.005 eV (0.3%), and more held layers by 0.05 eV (3.1%), where the percentages are of those energies' mean size.", "method": "Plane-wave PAW DFT. rev-vdW-DF2 made the structures and vibrations, from starts that learned potentials proposed, and r²SCAN+rVV10, optB88-vdW and RPBE are single points on those structures. optB88-vdW is close kin to rev-vdW-DF2, so their agreement shows little, and RPBE has no dispersion, so it binds large fragments too weakly. A star marks what is adsorbed. Each fragment is alone in its cell on a clean face, where a film that grows is crowded and rough. Energies are electronic, with no zero-point energy unless they say so. The slab is Mo48Si24, with its lowest 32 atoms held, in a cell of 1.35 nm² by 25 Å, with a dipole correction. Its k-mesh is 2×2 shifted for structures and 3×3 shifted for energies, which are extrapolated from a Gaussian smearing of 0.2 eV. Each energy had a search for lower electronic states. rev-vdW-DF2's also tested for a magnet, and the other methods have spin only where it found one. Free molecules and solids were relaxed in rev-vdW-DF2 too, in cells and meshes of their own, and each method has one cutoff for them and the slab. Atoms count as bonded within 1.22 times the sum of their covalent radii plus 0.1 Å, and hollows of different stacking aren't told apart. Wavenumbers are with the slab held still, so by the reduced mass the stretch of a bond to one of its atoms is too low, by up to about half where that atom is much the lighter.", "search": "The learned potential PET-MAD relaxed 48 starts, which were made by docking it at random sites. It then tried 32 changes to the lowest. Another learned potential relaxed 96 more starts. DFT relaxed 5 of the proposed structures.", "known_errors": ["Against 9 binding energies of H, O and small molecules on Ru, Rh and Ir, derived from measurements, the mean absolute error was 0.33 eV (29% of the mean size) in rev-vdW-DF2, 0.49 (43%) in r²SCAN+rVV10, 0.33 (29%) in optB88-vdW and 0.29 (25%) in RPBE. In rev-vdW-DF2, all of them were too strong. RPBE's error is mostly that of NH₃ and two alkanes, which it binds too weakly or not at all. In rev-vdW-DF2, 7 differences between them of over 0.2 eV (0.61 on average) were 25% off, and 100% had the right sign. So rev-vdW-DF2 missed our pass mark (0.2 eV and 25%, with differences under 50% off and 85% right in sign). Trends between faces are barely tested. No measured case had a halogen, a precursor or a large ligand, or was on Mo or a compound.", "A random 75 early fragments were searched again, about three times as hard and from another seed. In rev-vdW-DF2 that found a state over 0.1 eV lower (3% of a mean formation energy) in 6 of them, by at most 0.8 eV. The larger ones among them had had about 50 to 65 starts on PET-MAD, where later ones have 112."], "first_starts_that_became_something_else_on_PET-MAD": {"CH3CHCH2*": 1}, "formation_energy_eV": {"reaction": "3 CH4(g) → CH3CH2CH* + 3 H2(g)", "rev-vdW-DF2": 2.01, "r²SCAN+rVV10": 2.28, "optB88-vdW": 1.98, "RPBE": 2.93, "range": "0.95 eV, 41% of their mean size (0.30 eV without RPBE)", "signs": "agree"}, "in_rev-vdW-DF2": {"bonded": "C to 1 Mo and 1 Si", "bonds_to_the_slab_Å": {"C1–Si(s)": [1.9], "C1–Mo(s)": [2.2]}, "own_bonds_Å": {"C1–H2": 1.11, "C1–C3": 1.52, "C3–H4": 1.11, "C3–H5": 1.11, "C3–C6": 1.53, "C6–H7": 1.1, "C6–H8": 1.1, "C6–H9": 1.1}, "bader_charge_e": -0.9, "bader_charges_e": {"C1": -0.94, "H2": 0.02, "C3": 0.07, "H4": -0.0, "H5": -0.04, "C6": 0.03, "H7": -0.01, "H8": -0.01, "H9": -0.01}, "work_function_eV": {"clean": 4.7, "with_it": 4.59}, "d_band_centre_of_the_bonded_atoms_when_clean_eV": -0.28, "largest_move_of_a_slab_atom_Å": 0.14, "wavenumbers_cm-1": "51 68 128 209 228 278 426 526 738 772 888 981 1031 1050 1179 1239 1278 1353 1402 1438 1444 2847 2904 2924 2926 2990 3004", "poses_and_their_eV_above_it_on_the_structures_mesh": [["C to 1 Mo and 1 Si", 0.0], ["C to 2 Mo and 1 Si; H to 1 Mo", 0.05]], "structure_Å": "C1 0.00 0.00 1.36; H2 0.24 1.01 1.73; C3 -0.33 -0.95 2.50; H4 -1.30 -0.64 2.95; H5 -0.50 -1.97 2.11; C6 0.75 -0.99 3.59; H7 0.94 0.01 4.00; H8 0.46 -1.65 4.42; H9 1.70 -1.36 3.17; Mo(s) -1.12 0.27 -0.52; Si(s) 1.30 -0.58 0.09"}, "run_times": ["a search for a fragment's poses with the learned potential PET-MAD (81 atoms): 262 s on 16 vCPUs (AMD EPYC).", "relaxations with a learned potential, and not DFT (81 atoms): 13 s on one shared H100.", "rev-vdW-DF2 relaxation of a slab, 6 runs (72 to 81 atoms): 31 to 188 s each on 16 vCPUs (AMD EPYC, Intel Xeon).", "rev-vdW-DF2 single point on a slab, with a search for lower electronic states, 3 runs (72 to 81 atoms): 15 to 242 s each on 16 vCPUs (AMD EPYC).", "r²SCAN+rVV10 single point on a slab, with a search for lower electronic states, 2 runs (72 to 81 atoms): 108 to 125 s each on 16 vCPUs (AMD EPYC).", "optB88-vdW single point on a slab, with a search for lower electronic states, 2 runs (72 to 81 atoms): 43 to 78 s each on 16 vCPUs (AMD EPYC).", "RPBE single point on a slab, with a search for lower electronic states, 2 runs (72 to 81 atoms): 35 to 44 s each on 16 vCPUs (AMD EPYC).", "rev-vdW-DF2 force constants of an adsorbate by finite differences in the DFT code, 2 runs (81 atoms): 469 to 474 s each on 16 vCPUs (AMD EPYC)."]}